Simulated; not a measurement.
{"material": "In on BAs(110)", "family": "semiconductors under one contact", "design": {"semiconductor": "BAs", "face": "(110)", "contact": "In"}, "name": "In on BAs(110)", "semiconductor": "BAs", "semiconductor_face": "(110)", "contact": "In", "contact_structure": "body-centred tetragonal", "contact_space_group": "I4/mmm", "spin": "none, so any magnetic order is left out", "terminating_element": null, "segregated_element": null, "method": "Periodic cells of alternating semiconductor and contact, each with two interfaces and its own orientation of the contact, which takes the strain. The learned potential PET-MAD chose each cell's endings and arrangement. Our DFT code then relaxed all but the semiconductor's middle in r²SCAN (PAW, 480 eV). A barrier joins r²SCAN's Fermi level to the bulk's HSE06 band edges through the electrostatic potential in that middle, with spin–orbit coupling in the valence edge. It and the interface energy are means of the cell's two interfaces. The interface energy is against the bulk semiconductor and the strained contact, whose strain energy is the learned potential's, at the chemical potentials given, which are in the middle of any range that is left free, and against the pure element for any added atoms. That with no reservoir has each cell at the potentials that favour it least, of those that the two crystals allow. A relaxation has settled once its forces are under 0.12 eV/Å and the next step promises under 0.03 eV, or once they are under 0.35 eV/Å and two steps have gained under 0.03 eV.", "check_against_measurements": {"summary": "The calculated electron barriers were compared with 84 published values, for cleanly laid metals and a few silicides on 16 semiconductors, and their difference between two semiconductors under one contact was 0.42 eV off (root mean square), or 0.38 eV without two partly finished cases. Diamond, SiC, GaN and ZnO were then set aside, as their barriers had been 0.6 to 1.2 eV off in separate checks of changing the contact, and on the other eleven it was 0.30 eV off, against 0.58 eV for predicting none, with barriers that were 0.16 eV too low on average, and nearly 0.4 eV on ZnS, ZnTe and CdTe. The difference between two contacts on one III–V crystal was worse than predicting none, and so was that between two nitrides or other such compounds on Si or Ge. On Ge, counting a later comparison, six of the seven contacts that were calculated under 0.35 eV measure 0.49 to 0.60. The ordered alloys, InAs, GaSb, AlSb, AlP, BP, BAs, BeTe, CdSe, the polar faces of CdS, compound contacts on any of these but Si and Ge, hole barriers, interface energies and the effect of changing the face are unchecked.", "properties": {"electron barrier": {"bar": "missed, with an error in a change of 0.42 eV, against a bar of 0.40 and 1.50 for predicting no change, once two partly finished cases are counted", "least_change_taken_as_resolved": "0.45 eV"}}, "failed": {"a barrier's change between two contacts on one III–V crystal": "an error in a change of 0.22 eV, against a bar of 0.40 and 0.17 for predicting no change", "a barrier's change between two nitrides or other such compounds on Si or Ge": "an error in a change of 0.36 eV, against a bar of 0.40 and 0.26 for predicting no change"}}, "notes": ["arsenic's chemical potential is against its layers as r²SCAN relaxed them, which lie much further apart than in grey arsenic", "every interface is clean and at 0 K; the search lets the outer 3 to 4 Å of each crystal mix, which for a reactive metal can take up most or all of the contact, as that may be only 11 Å thick", "the search is short and can miss the lowest arrangement, and the barriers have no image lowering or band bending", "the k-mesh is shifted to leave out the zone's centre, so states at a band's very edge aren't sampled; a negative barrier means that the Fermi level lies in the band, and its size is rough", "VASP supplied the band edges' small steps from the k-mesh to the true extrema, and the spin–orbit shift"], "caution": "Some of these results are doubtful; see the notes after them.", "electron_barrier_eV": 1.55, "hole_barrier_eV": 0.21, "hse06_band_gap_eV": 1.76, "interface_energy_J_per_m2": 0.84, "interface_energy_with_no_reservoir_J_per_m2": 0.92, "values_are": "means over the cells", "cells_without_a_result": 0, "barrier_standard_error_eV": 0.07, "barrier_standard_error_is": "from the 0.14 eV by which such a contact's cells usually scatter", "chemical_potentials_against_the_elements_eV": {"B": -0.1, "As": -0.1, "In": 0.0}, "cells": [{"contact_face": "(100)", "contact_strains_percent": [4.4, -4.3], "area_angstrom2": 48.6, "formula": "As37B32In23", "electron_barrier_eV": 1.55, "hole_barrier_eV": 0.21, "interface_energy_J_per_m2": 0.81, "rough_electron_barriers_at_the_semiconductors_upper_and_lower_faces_from_the_field_in_its_middle_eV": [1.47, 1.63], "depth_of_the_deepest_atom_whose_bonding_differs_from_the_bulks_angstrom": 3.4, "k_mesh": [4, 4, 1], "largest_force_eV_per_angstrom": 0.109, "relaxation_settled": true, "thickest_mixed_layer_angstrom": 1.2, "contact_atoms": 23, "contact_atoms_over_3.6_angstrom_from_the_semiconductors": 14, "structure_from_the_learned_potential": {"lattice_angstrom": [[3.384, 4.786, 0.0], [-6.769, 4.786, 0.0], [-0.591, 0.789, 33.475]], "species": ["In", "In", "In", "In", "In", "As", "In", "In", "As", "As", "B", "As", "B", "As", "B", "B", "As", "B", "As", "B", "As", "B", "As", "B", "As", "B", "As", "B", "As", "B", "As", "B", "As", "B", "As", "B", "As", "B", "As", "B", "As", "B", "As", "B", "As", "B", "As", "B", "As", "B", "As", "B", "As", "B", "As", "B", "As", "B", "As", "B", "As", "B", "As", "B", "B", "As", "As", "B", "As", "As", "As", "B", "B", "In", "As", "As", "As", "In", "In", "In", "In", "In", "In", "In", "In", "In", "In", "In", "In", "In", "In", "In"], "cartesian_positions_angstrom": [[-1.72, 5.291, -17.178], [2.086, 3.522, -14.387], [0.575, 6.049, -12.264], [-5.492, 2.596, -10.85], [-5.128, 7.115, -10.94], [-0.17, 4.153, -10.448], [-2.746, 3.501, -10.241], [-3.465, 9.334, -9.2], [-1.915, 1.469, -8.595], [-4.863, 6.071, -8.495], [-0.021, 4.882, -8.502], [-1.703, 6.029, -8.417], [-3.32, 4.825, -8.368], [0.018, 3.6, -6.838], [-1.684, 2.414, -6.778], [1.697, 2.379, -6.762], [-3.379, 3.607, -6.734], [-1.689, 7.202, -6.716], [-3.392, 8.352, -6.72], [-3.379, 4.796, -5.055], [-1.676, 5.974, -5.064], [-0.002, 0.007, -5.066], [-5.082, 5.975, -5.072], [0.008, 4.772, -5.105], [-1.691, 1.198, -5.093], [-1.692, 7.18, -3.384], [-3.384, 3.59, -3.384], [-5.077, 7.18, -3.384], [-3.384, 8.376, -3.384], [-1.692, 2.393, -3.384], [0.0, 3.59, -3.384], [-3.384, 4.786, -1.692], [-1.692, 5.983, -1.692], [-6.769, 4.786, -1.692], [-5.077, 5.983, -1.692], [0.0, 4.786, -1.692], [-1.692, 1.197, -1.692], [-1.692, 7.18, 0.0], [-3.384, 3.59, 0.0], [1.692, 2.393, 0.0], [-3.384, 8.376, 0.0], [-1.692, 2.393, 0.0], [0.0, 3.59, 0.0], [-3.384, 4.786, 1.692], [-1.692, 5.983, 1.692], [0.0, 0.0, 1.692], [-5.077, 5.983, 1.692], [0.0, 4.786, 1.692], [1.692, 5.983, 1.692], [-1.692, 7.18, 3.384], [-3.384, 3.59, 3.384], [-5.077, 7.18, 3.384], [-3.384, 8.376, 3.384], [-1.692, 2.393, 3.384], [0.0, 3.59, 3.384], [-3.402, 4.783, 5.09], [-1.701, 5.973, 5.083], [0.004, 0.007, 5.053], [-5.082, 5.992, 5.069], [-0.003, 4.786, 5.094], [-1.695, 1.2, 5.071], [-1.702, 2.419, 6.743], [-3.381, 8.384, 6.743], [1.693, 2.389, 6.753], [-1.703, 7.176, 6.78], [-3.398, 3.577, 6.793], [-0.0, 3.58, 6.797], [-0.024, 0.058, 8.37], [-1.694, 1.217, 8.387], [-1.7, 5.903, 8.435], [-5.087, 6.013, 8.464], [-3.447, 4.781, 8.48], [0.031, 4.787, 8.514], [-4.072, 8.117, 10.008], [-3.553, 3.992, 10.426], [0.262, 4.009, 10.446], [-1.801, 6.982, 10.653], [-1.55, 2.214, 10.839], [-4.664, 5.337, 12.584], [-0.265, 5.574, 12.558], [-0.686, 1.192, 13.493], [-3.624, 7.802, 13.751], [-4.077, 3.107, 14.5], [-1.251, 3.876, 14.671], [-5.356, 8.642, 16.019], [-4.236, 11.28, 16.85], [-3.451, 2.96, 17.61], [-4.832, 5.922, 17.597], [-5.758, 3.451, 19.601], [-1.571, 5.051, 19.146], [-7.705, 1.185, 20.641], [-7.408, 6.978, 20.114]]}, "structure_relaxed_in_r2scan": {"lattice_angstrom": [[3.384, 4.786, 0.0], [-6.769, 4.786, 0.0], [-0.53, 0.719, 33.3]], "species": ["In", "In", "In", "In", "In", "As", "In", "In", "As", "As", "B", "As", "B", "As", "B", "B", "As", "B", "As", "B", "As", "B", "As", "B", "As", "B", "As", "B", "As", "B", "As", "B", "As", "B", "As", "B", "As", "B", "As", "B", "As", "B", "As", "B", "As", "B", "As", "B", "As", "B", "As", "B", "As", "B", "As", "B", "As", "B", "As", "B", "As", "B", "As", "B", "B", "As", "As", "B", "As", "As", "As", "B", "B", "In", "As", "As", "As", "In", "In", "In", "In", "In", "In", "In", "In", "In", "In", "In", "In", "In", "In", "In"], "cartesian_positions_angstrom": [[-1.696, 5.532, -17.13], [1.649, 3.288, -14.105], [0.63, 6.072, -12.277], [-5.386, 2.548, -10.864], [-4.992, 7.297, -10.849], [-0.188, 4.175, -10.466], [-2.713, 3.436, -10.128], [-3.4, 9.311, -9.225], [-1.872, 1.405, -8.56], [-4.864, 6.066, -8.521], [-0.024, 4.884, -8.497], [-1.689, 6.032, -8.382], [-3.294, 4.831, -8.356], [0.011, 3.602, -6.825], [-1.689, 2.418, -6.764], [1.693, 2.388, -6.758], [-3.38, 3.613, -6.714], [-1.681, 7.207, -6.697], [-3.389, 8.339, -6.72], [-3.384, 4.806, -5.048], [-1.677, 5.975, -5.058], [-0.009, 0.005, -5.068], [-5.09, 5.975, -5.075], [0.011, 4.78, -5.095], [-1.687, 1.201, -5.085], [-1.692, 7.18, -3.384], [-3.384, 3.59, -3.384], [-5.077, 7.18, -3.384], [-3.384, 8.376, -3.384], [-1.692, 2.393, -3.384], [0.0, 3.59, -3.384], [-3.384, 4.786, -1.692], [-1.692, 5.983, -1.692], [-6.769, 4.786, -1.692], [-5.077, 5.983, -1.692], [0.0, 4.786, -1.692], [-1.692, 1.197, -1.692], [-1.692, 7.18, 0.0], [-3.384, 3.59, 0.0], [1.692, 2.393, 0.0], [-3.384, 8.376, 0.0], [-1.692, 2.393, 0.0], [0.0, 3.59, 0.0], [-3.384, 4.786, 1.692], [-1.692, 5.983, 1.692], [0.0, 0.0, 1.692], [-5.077, 5.983, 1.692], [0.0, 4.786, 1.692], [1.692, 5.983, 1.692], [-1.692, 7.18, 3.384], [-3.384, 3.59, 3.384], [-5.077, 7.18, 3.384], [-3.384, 8.376, 3.384], [-1.692, 2.393, 3.384], [0.0, 3.59, 3.384], [-3.404, 4.788, 5.085], [-1.699, 5.975, 5.083], [-0.004, 0.008, 5.052], [-5.085, 5.99, 5.059], [-0.008, 4.786, 5.088], [-1.702, 1.199, 5.066], [-1.715, 2.418, 6.734], [-3.392, 8.388, 6.727], [1.684, 2.396, 6.726], [-1.714, 7.186, 6.771], [-3.408, 3.582, 6.782], [-0.01, 3.578, 6.779], [-0.028, 0.043, 8.386], [-1.707, 1.198, 8.37], [-1.711, 5.908, 8.428], [-5.09, 6.02, 8.436], [-3.457, 4.79, 8.469], [0.013, 4.782, 8.489], [-4.09, 8.083, 9.971], [-3.552, 4.012, 10.436], [0.229, 3.953, 10.428], [-1.822, 6.986, 10.684], [-1.608, 2.178, 10.81], [-4.662, 5.497, 12.536], [-0.243, 5.557, 12.505], [-0.708, 1.371, 13.499], [-3.436, 7.891, 13.882], [-3.76, 3.346, 14.501], [-0.848, 3.965, 14.875], [-4.951, 8.81, 16.21], [-4.035, 11.445, 17.331], [-3.439, 2.767, 17.823], [-4.612, 5.892, 17.841], [-6.099, 3.541, 19.077], [-1.738, 4.924, 19.215], [-7.445, 1.189, 20.804], [-7.146, 6.253, 20.477]]}}, {"contact_face": "(112)", "contact_strains_percent": [4.4, -0.2], "area_angstrom2": 32.4, "formula": "As23B20In15", "electron_barrier_eV": 1.66, "hole_barrier_eV": 0.11, "interface_energy_J_per_m2": 0.89, "rough_electron_barriers_at_the_semiconductors_upper_and_lower_faces_from_the_field_in_its_middle_eV": [1.73, 1.58], "depth_of_the_deepest_atom_whose_bonding_differs_from_the_bulks_angstrom": 3.5, "k_mesh": [6, 6, 1], "largest_force_eV_per_angstrom": 0.103, "relaxation_settled": true, "thickest_mixed_layer_angstrom": 4.8, "contact_atoms": 15, "contact_atoms_over_3.6_angstrom_from_the_semiconductors": 5, "structure_from_the_learned_potential": {"lattice_angstrom": [[3.384, 4.786, 0.0], [-3.384, 4.786, 0.0], [0.757, 3.093, 32.653]], "species": ["In", "As", "In", "In", "In", "In", "As", "In", "B", "As", "B", "As", "As", "B", "As", "B", "B", "As", "B", "As", "B", "As", "B", "As", "B", "As", "B", "As", "B", "As", "B", "As", "B", "As", "B", "As", "B", "As", "B", "As", "B", "As", "B", "As", "As", "B", "B", "As", "In", "As", "In", "In", "In", "In", "In", "In", "In", "In"], "cartesian_positions_angstrom": [[-2.252, 4.212, -18.79], [-0.433, 3.026, -14.637], [-3.117, 3.187, -14.403], [3.41, 5.75, -12.937], [-0.515, 5.934, -12.366], [-1.48, 2.16, -10.849], [0.176, 4.128, -10.481], [-0.723, 8.078, -10.119], [-0.01, 4.831, -8.507], [-1.705, 5.999, -8.506], [-0.017, 0.02, -8.401], [1.699, 5.989, -8.38], [0.005, 3.59, -6.819], [1.686, 2.375, -6.775], [0.002, 8.372, -6.755], [-1.685, 2.421, -6.739], [-3.384, 4.79, -5.065], [-1.692, 5.986, -5.076], [0.004, 4.787, -5.1], [1.696, 5.99, -5.069], [-1.692, 7.18, -3.384], [0.0, 8.376, -3.384], [-1.692, 2.393, -3.384], [0.0, 3.59, -3.384], [-3.384, 4.786, -1.692], [-1.692, 5.983, -1.692], [0.0, 4.786, -1.692], [1.692, 5.983, -1.692], [1.692, 2.393, 0.0], [0.0, 8.376, 0.0], [-1.692, 2.393, 0.0], [0.0, 3.59, 0.0], [-3.384, 4.786, 1.692], [-1.692, 5.983, 1.692], [0.0, 4.786, 1.692], [1.692, 5.983, 1.692], [-1.692, 7.18, 3.384], [0.0, 8.376, 3.384], [-1.692, 2.393, 3.384], [0.0, 3.59, 3.384], [-3.391, 4.808, 5.057], [-1.692, 5.974, 5.075], [0.009, 4.765, 5.081], [1.688, 5.98, 5.102], [-0.006, 8.377, 6.708], [1.705, 2.409, 6.725], [-1.683, 2.43, 6.778], [0.008, 3.6, 6.811], [-0.904, 5.674, 8.443], [1.557, 6.521, 8.734], [3.252, 4.614, 9.175], [-1.265, 3.486, 10.742], [1.578, 3.747, 11.295], [-1.035, 3.396, 14.337], [0.95, 6.216, 12.776], [-2.942, 5.3, 15.521], [-1.366, 3.352, 17.494], [0.959, 5.179, 15.6]]}, "structure_relaxed_in_r2scan": {"lattice_angstrom": [[3.384, 4.786, 0.0], [-3.384, 4.786, 0.0], [1.88, 3.078, 32.877]], "species": ["In", "As", "In", "In", "In", "In", "As", "In", "B", "As", "B", "As", "As", "B", "As", "B", "B", "As", "B", "As", "B", "As", "B", "As", "B", "As", "B", "As", "B", "As", "B", "As", "B", "As", "B", "As", "B", "As", "B", "As", "B", "As", "B", "As", "As", "B", "B", "As", "In", "As", "In", "In", "In", "In", "In", "In", "In", "In"], "cartesian_positions_angstrom": [[-3.322, 3.337, -19.209], [-0.792, 2.707, -14.944], [-3.37, 3.315, -14.706], [3.311, 5.809, -12.98], [-0.404, 5.98, -12.348], [-1.525, 2.214, -10.758], [0.135, 4.15, -10.436], [-0.787, 8.077, -10.114], [-0.017, 4.838, -8.441], [-1.698, 6.0, -8.477], [-0.01, 0.02, -8.419], [1.692, 5.968, -8.349], [0.001, 3.584, -6.788], [1.689, 2.388, -6.748], [0.002, 8.371, -6.742], [-1.69, 2.421, -6.715], [-3.384, 4.793, -5.065], [-1.688, 5.981, -5.073], [0.003, 4.781, -5.087], [1.691, 5.985, -5.063], [-1.692, 7.18, -3.384], [0.0, 8.376, -3.384], [-1.692, 2.393, -3.384], [0.0, 3.59, -3.384], [-3.384, 4.786, -1.692], [-1.692, 5.983, -1.692], [0.0, 4.786, -1.692], [1.692, 5.983, -1.692], [1.692, 2.393, 0.0], [0.0, 8.376, 0.0], [-1.692, 2.393, 0.0], [0.0, 3.59, 0.0], [-3.384, 4.786, 1.692], [-1.692, 5.983, 1.692], [0.0, 4.786, 1.692], [1.692, 5.983, 1.692], [-1.692, 7.18, 3.384], [0.0, 8.376, 3.384], [-1.692, 2.393, 3.384], [0.0, 3.59, 3.384], [-3.387, 4.812, 5.037], [-1.694, 5.973, 5.058], [0.006, 4.782, 5.06], [1.693, 5.977, 5.084], [-0.002, 8.36, 6.679], [1.702, 2.412, 6.728], [-1.677, 2.435, 6.738], [0.004, 3.592, 6.781], [-0.875, 5.685, 8.44], [1.572, 6.55, 8.724], [3.288, 4.664, 9.106], [-1.342, 3.528, 10.757], [1.657, 3.31, 11.165], [-0.621, 2.862, 14.518], [1.365, 5.975, 12.639], [-2.389, 4.687, 15.991], [-0.741, 3.185, 18.011], [1.554, 4.247, 15.822]]}}, {"contact_face": "(112)", "contact_strains_percent": [4.4, -0.2], "area_angstrom2": 48.6, "formula": "As38B31In24", "electron_barrier_eV": 1.35, "hole_barrier_eV": 0.41, "interface_energy_J_per_m2": 0.84, "depth_of_the_deepest_atom_whose_bonding_differs_from_the_bulks_angstrom": 3.4, "k_mesh": [4, 4, 1], "largest_force_eV_per_angstrom": 0.068, "relaxation_settled": true, "thickest_mixed_layer_angstrom": 1.8, "contact_atoms": 24, "contact_atoms_over_3.6_angstrom_from_the_semiconductors": 13, "structure_from_the_learned_potential": {"lattice_angstrom": [[3.384, 4.786, 0.0], [-6.769, 4.786, 0.0], [2.468, -4.173, 34.181]], "species": ["In", "In", "In", "In", "In", "In", "In", "In", "In", "As", "As", "As", "As", "B", "B", "As", "B", "As", "B", "As", "B", "As", "B", "As", "B", "As", "B", "As", "B", "As", "B", "As", "B", "As", "B", "As", "B", "As", "B", "As", "B", "As", "B", "As", "B", "As", "B", "As", "B", "As", "B", "As", "B", "As", "B", "As", "B", "As", "B", "As", "B", "As", "As", "B", "B", "As", "B", "As", "As", "As", "B", "B", "As", "B", "As", "As", "As", "In", "In", "In", "As", "In", "In", "In", "In", "In", "In", "In", "In", "In", "In", "In", "In"], "cartesian_positions_angstrom": [[-0.732, 5.441, -15.504], [-2.764, 7.793, -14.744], [-0.925, 2.043, -12.746], [-1.765, 5.5, -12.545], [-4.9, 4.847, -12.459], [-3.848, 7.539, -11.39], [-3.438, 2.659, -10.774], [-0.11, 3.691, -10.488], [-3.37, 9.354, -9.234], [-3.416, 4.774, -8.774], [-5.044, 6.502, -8.734], [-1.89, 1.459, -8.644], [-1.503, 6.19, -8.544], [-0.003, 4.853, -8.433], [-1.677, 2.424, -6.804], [0.012, 3.644, -6.784], [1.7, 2.439, -6.777], [-3.364, 8.373, -6.747], [-1.698, 7.17, -6.728], [-3.393, 3.558, -6.639], [-3.394, 4.83, -5.045], [-1.687, 5.986, -5.059], [0.001, 0.007, -5.072], [-5.098, 6.001, -5.108], [-0.003, 4.8, -5.063], [-1.689, 1.204, -5.1], [-1.692, 7.18, -3.384], [-3.384, 3.59, -3.384], [-5.077, 7.18, -3.384], [-3.384, 8.376, -3.384], [-1.692, 2.393, -3.384], [0.0, 3.59, -3.384], [-3.384, 4.786, -1.692], [-1.692, 5.983, -1.692], [-6.769, 4.786, -1.692], [-5.077, 5.983, -1.692], [0.0, 4.786, -1.692], [-1.692, 1.197, -1.692], [-1.692, 7.18, 0.0], [-3.384, 3.59, 0.0], [1.692, 2.393, 0.0], [-3.384, 8.376, 0.0], [-1.692, 2.393, 0.0], [0.0, 3.59, 0.0], [-3.384, 4.786, 1.692], [-1.692, 5.983, 1.692], [0.0, 0.0, 1.692], [-5.077, 5.983, 1.692], [0.0, 4.786, 1.692], [1.692, 5.983, 1.692], [-1.692, 7.18, 3.384], [-3.384, 3.59, 3.384], [-5.077, 7.18, 3.384], [-3.384, 8.376, 3.384], [-1.692, 2.393, 3.384], [0.0, 3.59, 3.384], [-3.376, 4.782, 5.086], [-1.666, 5.963, 5.048], [0.007, 0.026, 5.051], [-5.071, 6.006, 5.098], [0.006, 4.772, 5.105], [-1.69, 1.204, 5.082], [-3.363, 8.364, 6.685], [-1.69, 7.191, 6.674], [1.682, 2.442, 6.779], [-3.367, 3.575, 6.8], [-1.665, 2.36, 6.806], [-0.027, 3.618, 6.857], [-1.751, 6.085, 8.385], [-5.06, 6.026, 8.45], [-3.223, 9.451, 8.395], [-3.387, 4.857, 8.441], [1.797, 5.865, 8.457], [-0.015, 4.885, 8.585], [-2.539, 7.988, 9.874], [-3.662, 4.019, 10.332], [-0.057, 4.263, 10.574], [-1.79, 2.173, 10.803], [-5.093, 7.044, 11.042], [-0.791, 5.615, 12.936], [-6.98, 5.668, 12.643], [-3.108, 7.701, 13.155], [-1.747, 2.502, 14.256], [-3.704, 4.448, 13.13], [0.204, 4.555, 15.704], [-5.431, 5.974, 15.054], [-3.719, 8.166, 16.278], [-0.96, 1.616, 17.071], [-2.219, 5.463, 17.432], [-4.047, 3.246, 16.34], [-3.001, 4.829, 20.633], [2.907, 4.048, 19.435], [-3.262, 2.065, 19.074]]}, "structure_relaxed_in_r2scan": {"lattice_angstrom": [[3.384, 4.786, 0.0], [-6.769, 4.786, 0.0], [2.347, -4.304, 34.032]], "species": ["In", "In", "In", "In", "In", "In", "In", "In", "In", "As", "As", "As", "As", "B", "B", "As", "B", "As", "B", "As", "B", "As", "B", "As", "B", "As", "B", "As", "B", "As", "B", "As", "B", "As", "B", "As", "B", "As", "B", "As", "B", "As", "B", "As", "B", "As", "B", "As", "B", "As", "B", "As", "B", "As", "B", "As", "B", "As", "B", "As", "B", "As", "As", "B", "B", "As", "B", "As", "As", "As", "B", "B", "As", "B", "As", "As", "As", "In", "In", "In", "As", "In", "In", "In", "In", "In", "In", "In", "In", "In", "In", "In", "In"], "cartesian_positions_angstrom": [[-0.516, 5.479, -15.741], [-2.781, 7.819, -14.727], [-1.232, 2.451, -12.882], [-1.687, 5.646, -12.677], [-4.908, 4.847, -12.268], [-3.964, 7.651, -11.499], [-3.436, 2.559, -10.677], [-0.051, 3.573, -10.422], [-3.348, 9.31, -9.27], [-3.432, 4.751, -8.8], [-5.061, 6.498, -8.734], [-1.879, 1.406, -8.619], [-1.515, 6.135, -8.523], [-0.004, 4.81, -8.422], [-1.684, 2.406, -6.782], [0.004, 3.61, -6.762], [1.697, 2.421, -6.761], [-3.367, 8.358, -6.747], [-1.698, 7.152, -6.712], [-3.396, 3.553, -6.65], [-3.395, 4.815, -5.045], [-1.684, 5.966, -5.05], [0.008, 0.0, -5.075], [-5.089, 5.991, -5.092], [0.003, 4.784, -5.063], [-1.687, 1.191, -5.09], [-1.692, 7.18, -3.384], [-3.384, 3.59, -3.384], [-5.077, 7.18, -3.384], [-3.384, 8.376, -3.384], [-1.692, 2.393, -3.384], [0.0, 3.59, -3.384], [-3.384, 4.786, -1.692], [-1.692, 5.983, -1.692], [-6.769, 4.786, -1.692], [-5.077, 5.983, -1.692], [0.0, 4.786, -1.692], [-1.692, 1.197, -1.692], [-1.692, 7.18, 0.0], [-3.384, 3.59, 0.0], [1.692, 2.393, 0.0], [-3.384, 8.376, 0.0], [-1.692, 2.393, 0.0], [0.0, 3.59, 0.0], [-3.384, 4.786, 1.692], [-1.692, 5.983, 1.692], [0.0, 0.0, 1.692], [-5.077, 5.983, 1.692], [0.0, 4.786, 1.692], [1.692, 5.983, 1.692], [-1.692, 7.18, 3.384], [-3.384, 3.59, 3.384], [-5.077, 7.18, 3.384], [-3.384, 8.376, 3.384], [-1.692, 2.393, 3.384], [0.0, 3.59, 3.384], [-3.376, 4.778, 5.09], [-1.68, 5.967, 5.044], [-0.004, 0.016, 5.047], [-5.08, 5.994, 5.086], [-0.0, 4.778, 5.103], [-1.691, 1.201, 5.085], [-3.362, 8.368, 6.683], [-1.693, 7.184, 6.676], [1.686, 2.433, 6.775], [-3.364, 3.563, 6.795], [-1.662, 2.35, 6.815], [-0.029, 3.612, 6.85], [-1.766, 6.074, 8.377], [-5.068, 6.018, 8.457], [-3.222, 9.433, 8.412], [-3.392, 4.831, 8.446], [1.791, 5.841, 8.489], [-0.035, 4.878, 8.584], [-2.553, 7.978, 9.872], [-3.642, 3.915, 10.309], [-0.125, 4.194, 10.574], [-1.808, 2.032, 10.91], [-5.059, 7.102, 11.043], [-0.863, 5.522, 12.932], [-6.799, 5.519, 12.706], [-3.276, 7.638, 13.28], [-1.873, 2.45, 14.086], [-3.945, 4.575, 13.043], [0.266, 4.406, 15.644], [-5.507, 6.289, 15.102], [-3.421, 8.233, 16.326], [-1.131, 1.601, 17.038], [-1.913, 5.546, 17.316], [-3.79, 3.435, 16.238], [-2.986, 4.941, 20.386], [2.566, 4.16, 19.231], [-3.341, 2.034, 19.211]]}}, {"contact_face": "(100)", "contact_strains_percent": [4.4, -4.3], "area_angstrom2": 32.4, "formula": "As22B20In16", "electron_barrier_eV": 1.63, "hole_barrier_eV": 0.13, "interface_energy_J_per_m2": 0.81, "depth_of_the_deepest_atom_whose_bonding_differs_from_the_bulks_angstrom": 3.5, "k_mesh": [6, 6, 1], "largest_force_eV_per_angstrom": 0.071, "relaxation_settled": true, "thickest_mixed_layer_angstrom": 0.3, "contact_atoms": 16, "contact_atoms_over_3.6_angstrom_from_the_semiconductors": 10, "structure_from_the_learned_potential": {"lattice_angstrom": [[3.384, 4.786, 0.0], [-3.384, 4.786, 0.0], [-0.674, 3.338, 31.947]], "species": ["In", "In", "In", "In", "As", "In", "As", "B", "B", "As", "As", "B", "As", "B", "B", "As", "B", "As", "B", "As", "B", "As", "B", "As", "B", "As", "B", "As", "B", "As", "B", "As", "B", "As", "B", "As", "B", "As", "B", "As", "B", "As", "B", "As", "B", "As", "In", "As", "In", "In", "In", "In", "In", "In", "In", "In", "In", "In"], "cartesian_positions_angstrom": [[2.318, 0.244, -15.541], [0.004, 5.022, -12.762], [-0.466, 1.286, -12.386], [-1.372, 6.902, -10.922], [0.145, 8.946, -10.474], [-0.747, 3.298, -10.122], [1.684, 6.0, -8.499], [-0.011, 0.039, -8.497], [-0.016, 4.802, -8.403], [-1.689, 5.989, -8.397], [0.007, 8.376, -6.812], [1.688, 7.163, -6.771], [0.004, 3.586, -6.75], [1.701, 2.419, -6.748], [-3.382, 4.789, -5.097], [-1.686, 5.987, -5.074], [0.003, 4.788, -5.063], [1.691, 5.985, -5.076], [-1.692, 7.18, -3.384], [0.0, 8.376, -3.384], [-1.692, 2.393, -3.384], [0.0, 3.59, -3.384], [-3.384, 4.786, -1.692], [-1.692, 5.983, -1.692], [0.0, 4.786, -1.692], [1.692, 5.983, -1.692], [1.692, 2.393, 0.0], [0.0, 8.376, 0.0], [-1.692, 2.393, 0.0], [0.0, 3.59, 0.0], [-3.384, 4.786, 1.692], [-1.692, 5.983, 1.692], [0.0, 4.786, 1.692], [1.692, 5.983, 1.692], [-1.692, 7.18, 3.384], [0.0, 8.376, 3.384], [-1.692, 2.393, 3.384], [0.0, 3.59, 3.384], [-3.377, 4.768, 5.077], [-1.694, 5.978, 5.104], [-0.004, 4.808, 5.059], [1.692, 5.975, 5.069], [-1.687, 2.417, 6.715], [-0.007, 3.584, 6.708], [1.702, 2.417, 6.789], [0.001, 8.392, 6.801], [2.405, 5.7, 8.443], [-1.851, 6.488, 8.739], [-0.21, 4.504, 9.25], [2.556, 3.523, 10.491], [-1.45, 3.394, 11.669], [1.323, 2.106, 12.89], [0.785, 5.507, 12.387], [-0.907, 2.889, 14.96], [3.323, 4.427, 13.938], [3.395, 1.183, 15.335], [1.64, 6.623, 17.951], [0.919, 0.581, 16.898]]}, "structure_relaxed_in_r2scan": {"lattice_angstrom": [[3.384, 4.786, 0.0], [-3.384, 4.786, 0.0], [-1.727, 2.547, 32.05]], "species": ["In", "In", "In", "In", "As", "In", "As", "B", "B", "As", "As", "B", "As", "B", "B", "As", "B", "As", "B", "As", "B", "As", "B", "As", "B", "As", "B", "As", "B", "As", "B", "As", "B", "As", "B", "As", "B", "As", "B", "As", "B", "As", "B", "As", "B", "As", "In", "As", "In", "In", "In", "In", "In", "In", "In", "In", "In", "In"], "cartesian_positions_angstrom": [[2.587, 0.335, -15.838], [-0.095, 5.64, -13.03], [-0.567, 1.06, -12.224], [-1.535, 6.885, -10.832], [0.13, 8.815, -10.362], [-0.753, 3.272, -10.132], [1.687, 5.974, -8.464], [-0.026, 0.016, -8.418], [-0.02, 4.797, -8.417], [-1.709, 5.948, -8.356], [-0.004, 8.354, -6.767], [1.685, 7.164, -6.746], [-0.003, 3.573, -6.741], [1.687, 2.409, -6.718], [-3.388, 4.777, -5.079], [-1.698, 5.976, -5.062], [-0.003, 4.791, -5.066], [1.692, 5.976, -5.071], [-1.692, 7.18, -3.384], [0.0, 8.376, -3.384], [-1.692, 2.393, -3.384], [0.0, 3.59, -3.384], [-3.384, 4.786, -1.692], [-1.692, 5.983, -1.692], [0.0, 4.786, -1.692], [1.692, 5.983, -1.692], [1.692, 2.393, 0.0], [0.0, 8.376, 0.0], [-1.692, 2.393, 0.0], [0.0, 3.59, 0.0], [-3.384, 4.786, 1.692], [-1.692, 5.983, 1.692], [0.0, 4.786, 1.692], [1.692, 5.983, 1.692], [-1.692, 7.18, 3.384], [0.0, 8.376, 3.384], [-1.692, 2.393, 3.384], [0.0, 3.59, 3.384], [-3.383, 4.777, 5.062], [-1.698, 5.975, 5.077], [-0.004, 4.811, 5.039], [1.689, 5.974, 5.055], [-1.681, 2.41, 6.732], [0.003, 3.572, 6.677], [1.704, 2.426, 6.74], [-0.0, 8.376, 6.778], [2.452, 5.664, 8.406], [-1.822, 6.452, 8.68], [-0.169, 4.515, 9.156], [2.208, 3.463, 10.575], [-1.683, 3.39, 11.317], [1.343, 1.873, 13.029], [1.441, 5.601, 12.713], [-0.983, 3.85, 14.183], [3.01, 4.934, 15.13], [3.538, 1.973, 15.258], [1.675, 6.165, 17.713], [1.905, 0.049, 17.125]]}}], "notes_on_the_results": {"notes": ["in cells 1, 2, 3 and 4 the two interfaces together are rich in the semiconductor's anions, as the search could choose among a face's endings and add atoms; a real contact with fewer to draw on could have another barrier", "at hole barriers under 0.23 eV the Fermi level is inside r²SCAN's own valence band, whose holes may hold the barrier up", "in 2 of its 4 cells the two crystals have mixed, so the interface isn't abrupt: the barrier there is that of the mixed layer found, and not of the contact's own crystal and face, and the interface energy includes the heat of that reaction, as far as this thin cell and short search let it go", "the search could add or remove atoms at the chemical potentials given, as if from a reservoir, and the interface energy includes what that gained; had the two crystals been their only source, with pure elements left over, the same cells would give 0.92 J/m², or less if those elements reacted in turn", "in cells 2, 3 and 4 the thin contact has sheared, changed its structure or lost its order, as most atoms in its middle have left its crystal's sites, and the interface energy includes what that gained", "the learned potential has this contact's own cell up to 4% from r²SCAN's, so its choice of cells, and the strain energy that the interface energy rests on, are less sure"]}, "run_times": ["structure search with the learned potential PET-MAD, 6 runs (58 to 131 atoms): 269 to 506 s each on 16 vCPUs (AMD EPYC, Intel Xeon).", "r²SCAN relaxation in our DFT code, 4 runs (58 to 93 atoms): 54 to 118 s each on 16 vCPUs (AMD EPYC, Intel Xeon).", "r²SCAN single point in our DFT code (92 atoms): 158 s on 16 vCPUs (AMD EPYC).", "r²SCAN single point in our DFT code, 3 runs (58 to 93 atoms): 53 to 75 s each on 16 vCPUs (AMD EPYC, Intel Xeon)."]}